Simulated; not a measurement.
{"material": "amorphous Zr₆₇Ni₂₆Al₇", "nominal_atomic_percent": {"Al": 7.0, "Ni": 26.0, "Zr": 67.0}, "how_its_cells_were_made": "The learned potential PET-MAD-S 1.6 cooled 6 melts of about 100 atoms (starting temperature 2100 to 2300 K) at 23 to 25 K/ps, with its pressure corrected to DFT's, to 45% of their starting temperature, and then to 300 K in a few ps. VASP, in r²SCAN at one k-point, without spin, then relaxed each glass's atoms and volume at 0 K. So fast a quench leaves more disorder than a real glass has, and the composition may really crystallise or unmix.", "cell": "Number 4 of 6. One cell's values scatter about the glass's.", "atoms_in_the_cell": {"Al": 8, "Ni": 26, "Zr": 68}, "structure": {"method": "A learned potential's quench, relaxed in r²SCAN by VASP.", "cubic_cell_side_angstrom": 12.512, "positions_angstrom": {"Al": [[7.96, 6.99, 1.79], [5.45, 10.26, 8.17], [4.62, 3.51, 4.76], [11.14, 3.81, 0.28], [7.19, 3.81, 6.53], [9.46, 4.78, 5.68], [4.98, 10.47, 2.92], [6.26, 10.89, 5.3]], "Ni": [[4.16, 5.58, 12.06], [5.1, 0.07, 7.07], [2.82, 1.87, 1.45], [0.75, 4.76, 9.24], [0.36, 9.01, 1.09], [11.16, 9.36, 5.96], [5.85, 7.7, 12.16], [1.7, 11.56, 4.38], [9.33, 8.23, 9.19], [8.98, 3.49, 8.61], [2.31, 2.97, 3.96], [10.41, 12.1, 10.95], [7.41, 6.45, 6.01], [8.56, 3.56, 1.39], [11.07, 2.41, 2.29], [6.79, 2.19, 12.0], [7.23, 12.18, 11.99], [9.98, 6.86, 6.99], [6.96, 1.98, 8.05], [0.67, 9.89, 9.36], [3.64, 7.85, 11.19], [9.22, 10.93, 0.19], [4.02, 9.37, 0.85], [9.44, 5.71, 0.32], [12.22, 1.17, 7.69], [2.85, 0.21, 11.49]], "Zr": [[10.23, 12.21, 2.68], [3.0, 8.86, 8.68], [1.12, 7.21, 10.6], [7.62, 11.97, 7.53], [5.68, 0.61, 10.01], [6.18, 4.03, 9.61], [11.56, 3.86, 7.65], [4.83, 10.14, 11.03], [11.44, 0.24, 5.36], [11.92, 11.35, 0.58], [2.55, 9.07, 3.21], [3.55, 10.94, 5.89], [6.91, 9.71, 0.84], [9.29, 1.23, 0.37], [2.39, 11.58, 1.49], [8.78, 3.88, 11.15], [10.98, 9.33, 10.98], [8.97, 2.3, 3.8], [8.66, 0.96, 9.83], [11.83, 6.76, 0.39], [1.85, 6.41, 7.62], [6.27, 2.47, 2.16], [6.56, 1.32, 5.25], [10.95, 5.85, 10.13], [3.46, 5.22, 9.66], [3.89, 4.22, 2.01], [1.41, 8.48, 5.68], [5.76, 7.43, 9.44], [5.06, 12.46, 0.64], [0.7, 1.01, 3.05], [1.37, 4.45, 11.78], [6.46, 4.97, 0.25], [4.08, 2.7, 11.78], [4.49, 2.5, 7.58], [3.95, 0.79, 3.64], [11.78, 8.15, 8.16], [0.67, 10.96, 7.03], [2.05, 3.92, 6.37], [7.99, 8.87, 7.02], [11.27, 2.37, 10.23], [4.64, 8.26, 5.86], [2.45, 6.93, 0.96], [9.93, 9.09, 1.74], [0.16, 12.23, 9.93], [9.1, 10.9, 4.98], [12.17, 10.26, 3.63], [7.93, 10.39, 10.17], [5.09, 7.23, 2.15], [7.03, 8.51, 3.95], [8.33, 7.42, 11.41], [11.88, 3.15, 4.76], [1.86, 9.94, 11.63], [1.92, 1.06, 6.31], [10.31, 11.12, 8.14], [8.27, 5.88, 8.41], [6.94, 5.12, 3.82], [12.49, 7.25, 3.09], [12.11, 6.03, 5.63], [9.72, 7.67, 4.58], [0.82, 4.27, 2.29], [1.83, 2.37, 9.43], [2.82, 6.02, 4.23], [3.08, 11.94, 9.01], [7.26, 12.2, 2.65], [9.48, 1.76, 6.87], [0.73, 1.6, 12.47], [10.13, 5.13, 2.77], [4.99, 5.6, 6.93]]}}, "density": {"method": "The volume that VASP's r²SCAN gave after the learned potential's quench.", "known_error": "Against 31 measured amorphous metals it was 3% high on average, and its root-mean-square error in a change was 9%.", "g_per_cm3": 6.74}, "resistivity": {"method": "Calculated by the Kubo–Greenwood formula, in r²SCAN without spin, by our plane-wave PAW DFT code, at 500 eV on a shifted 3×3×3 mesh. The formula's delta function is broadened to a half-width of 0.1 eV at 1/e of its height. The conductivity is averaged over the axes. The structure is VASP's relaxed one, with no thermal motion, so the temperature enters only by the Fermi function. Spin–orbit coupling, localisation beyond the cell, and a real sample's impurities, voids and surfaces are left out.", "known_error": "It narrowly missed our bar on 93 measured amorphous metals with under 40% of Mn, Fe and Co. It was about 10% low on average, and the root-mean-square error of the logarithm was 26% (32% among films), against 53% for one constant. By a split made afterwards, the 71 that are based on transition metals give 21% against 28%, with 83% of clearly different pairs in the right order, where our bar is 85%. All ten that measure over 300 µΩ cm came out at 0.4 to 0.7 of that. Only one of the 93 held nitrogen, and none was a boride or phosphide of an early transition metal.", "cautions": ["Some of these results are doubtful; see the notes after them."], "at_300_k_microohm_cm": 171.0, "at_other_broadenings_microohm_cm": {"0.05 eV": 163.0, "0.2 eV": 165.0, "0.4 eV": 155.0}, "notes_on_the_results": {"cautions": ["In this cell, the program found no broadening at which the conductivity is level at 300 K.", "Among the checked alloys that were calculated at 100 to 200 µΩ cm, one constant did as well as this method (22%), so a small difference from another such alloy may not be real."]}}, "density_of_states": {"method": "Our sums over the same levels, in r²SCAN without spin, by our plane-wave PAW DFT code, each broadened by exp(−x²/s²) with s = 0.15 eV, and counting both spins.", "known_error": "It wasn't checked against measurements. A measured Sommerfeld coefficient is larger than the bare one, by the electrons' coupling to vibrations and spins.", "at_the_fermi_level_per_ev_and_atom": 0.97}, "run_times": ["r²SCAN ground state and Kubo–Greenwood sums in our DFT code (102 atoms): 405 s on 16 vCPUs (AMD EPYC)."]}